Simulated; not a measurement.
{"series": "CF3C(O)2CHC(CF3)O* → CHC(CF3)O* + CF3C(O)O*, on the clean faces of conductors", "what_changes": "the face", "about": "These values are gathered from the members' own records, and the series may have further members that aren't given here. A pair of members is compared in the methods that have both. The methods disagree on it if two put it in opposite orders, each by more than any stated margin, and it's otherwise too close to tell if one is within that margin. Signs are counted likewise. A percentage is null where the mean size is within the margin. Agreement between methods doesn't show that they're right.", "quantities": [{"quantity": "the reaction's energy, in eV", "methods_and_checks": ["Plane-wave PAW DFT. rev-vdW-DF2 made the structures and vibrations, from starts that learned potentials proposed, and r²SCAN+rVV10, optB88-vdW and RPBE are single points on those structures. optB88-vdW is close kin to rev-vdW-DF2, so their agreement shows little, and RPBE has no dispersion, so it binds large fragments too weakly. A star marks what is adsorbed. Each fragment is alone in its cell on a clean face, where a film that grows is crowded and rough. Energies are electronic, with no zero-point energy unless they say so. Against 9 binding energies of H, O and small molecules on Ru, Rh and Ir, derived from measurements, the mean absolute error was 0.33 eV (29% of the mean size) in rev-vdW-DF2, 0.49 (43%) in r²SCAN+rVV10, 0.33 (29%) in optB88-vdW and 0.29 (25%) in RPBE. In rev-vdW-DF2, all of them were too strong. RPBE's error is mostly that of NH₃ and two alkanes, which it binds too weakly or not at all. In rev-vdW-DF2, 7 differences between them of over 0.2 eV (0.61 on average) were 25% off, and 100% had the right sign. So rev-vdW-DF2 missed our pass mark (0.2 eV and 25%, with differences under 50% off and 85% right in sign). Trends between faces are barely tested. No measured case had a halogen, a precursor or a large ligand, or was on Mo or a compound."], "members": [{"member": "Cu(111)", "rev-vdW-DF2": -0.4, "r²SCAN+rVV10": -0.25, "optB88-vdW": -0.31, "RPBE": -1.1}, {"member": "Ir(111)", "rev-vdW-DF2": -0.9, "r²SCAN+rVV10": -0.89, "optB88-vdW": -0.85, "RPBE": -1.38}, {"member": "Ir(211)", "rev-vdW-DF2": -1.34, "r²SCAN+rVV10": -1.33, "optB88-vdW": -1.33, "RPBE": -1.98}, {"member": "Rh(100)", "rev-vdW-DF2": -0.93, "r²SCAN+rVV10": -0.89, "optB88-vdW": -0.93, "RPBE": -1.53}, {"member": "Rh(111)", "rev-vdW-DF2": -0.93, "r²SCAN+rVV10": -0.92, "optB88-vdW": -0.88, "RPBE": -1.46}, {"member": "Rh(211)", "rev-vdW-DF2": -1.03, "r²SCAN+rVV10": -0.85, "optB88-vdW": -1.04, "RPBE": -2.1}, {"member": "Ru(0001)", "rev-vdW-DF2": -0.71, "r²SCAN+rVV10": -0.66, "optB88-vdW": -0.66, "RPBE": -1.29}], "agreement": {"margin": 0.05, "all methods but RPBE": {"on_each_member's_sign": {"agree": 7, "disagree": 0}, "on_each_pair's_order": {"agree": 15, "disagree": 1, "too_close_to_tell": 5}}, "all methods": {"on_each_member's_sign": {"agree": 7, "disagree": 0}, "on_each_pair's_order": {"agree": 14, "disagree": 2, "too_close_to_tell": 5}}, "r²SCAN+rVV10 against rev-vdW-DF2": {"on_each_member's_sign": {"agree": 7, "disagree": 0}, "on_each_pair's_order": {"agree": 15, "disagree": 1, "too_close_to_tell": 5}, "mean_difference": 0.0643, "mean_absolute_difference_as_percent_of_the_mean_size": 7.2, "mean_absolute_difference_in_changes_between_members_as_percent_of_their_mean_size": 23.8}, "optB88-vdW against rev-vdW-DF2": {"on_each_member's_sign": {"agree": 7, "disagree": 0}, "on_each_pair's_order": {"agree": 18, "disagree": 0, "too_close_to_tell": 3}, "mean_difference": 0.0343, "mean_absolute_difference_as_percent_of_the_mean_size": 4.2, "mean_absolute_difference_in_changes_between_members_as_percent_of_their_mean_size": 12.6}, "RPBE against rev-vdW-DF2": {"on_each_member's_sign": {"agree": 7, "disagree": 0}, "on_each_pair's_order": {"agree": 17, "disagree": 1, "too_close_to_tell": 3}, "mean_difference": -0.657, "mean_absolute_difference_as_percent_of_the_mean_size": 73.7, "mean_absolute_difference_in_changes_between_members_as_percent_of_their_mean_size": 62.2}}}, {"quantity": "the barrier, as the rise from the reactants to the highest of them, the top and the products, in eV", "methods_and_checks": ["Plane-wave PAW DFT. rev-vdW-DF2 made the structures and vibrations, from starts that learned potentials proposed, and r²SCAN+rVV10, optB88-vdW and RPBE are single points on those structures. optB88-vdW is close kin to rev-vdW-DF2, so their agreement shows little, and RPBE has no dispersion, so it binds large fragments too weakly. A star marks what is adsorbed. Each fragment is alone in its cell on a clean face, where a film that grows is crowded and rough. Energies are electronic, with no zero-point energy unless they say so. Against 15 barriers of small molecules on Ru, Rh, Ir and NiAl, derived from measurements (three are those of functionals that match molecular beams, one of them RPBE), the mean absolute error was 0.41 eV (46% of the mean size) in rev-vdW-DF2, 0.50 (55%) in r²SCAN+rVV10, 0.35 (39%) in optB88-vdW and 0.16 (18%) in RPBE. On average rev-vdW-DF2 put the 7 from the gas 0.56 eV (77%) too low, the 5 splittings on the surface 0.29 eV (31%) too low and the 3 recombinations 0.28 eV (22%) too high. In rev-vdW-DF2, 29 differences between them of over 0.2 eV (0.87 on average) were 58% off, and 86% had the right sign. So rev-vdW-DF2 missed our pass mark (0.2 eV and 25%, with differences under 50% off and 85% right in sign). RPBE met it. Trends between faces are barely tested. No measured case had a halogen, a precursor or a large ligand, or was on Mo or a silicide."], "members": [{"member": "Cu(111)", "rev-vdW-DF2": 0.67, "r²SCAN+rVV10": 0.72, "optB88-vdW": 0.75, "RPBE": 0.64}, {"member": "Ir(111)", "rev-vdW-DF2": 0.16, "r²SCAN+rVV10": 0.18, "optB88-vdW": 0.16, "RPBE": 0.11}, {"member": "Ir(211)", "rev-vdW-DF2": 0.42, "r²SCAN+rVV10": 0.43, "optB88-vdW": 0.35, "RPBE": 0.45}, {"member": "Rh(100)", "rev-vdW-DF2": 0.61, "r²SCAN+rVV10": 0.67, "optB88-vdW": 0.59, "RPBE": 0.53}, {"member": "Rh(111)", "rev-vdW-DF2": 0.37, "r²SCAN+rVV10": 0.49, "optB88-vdW": 0.33, "RPBE": 0.04}, {"member": "Rh(211)", "rev-vdW-DF2": 0.53, "r²SCAN+rVV10": 0.78, "optB88-vdW": 0.41, "RPBE": 0.0}, {"member": "Ru(0001)", "rev-vdW-DF2": 0.52, "r²SCAN+rVV10": 0.64, "optB88-vdW": 0.47, "RPBE": 0.16}], "agreement": {"margin": 0.05, "all methods but RPBE": {"on_each_member's_sign": {"agree": 7, "disagree": 0}, "on_each_pair's_order": {"agree": 15, "disagree": 3, "too_close_to_tell": 3}}, "all methods": {"on_each_member's_sign": {"agree": 5, "disagree": 0, "too_close_to_tell": 2}, "on_each_pair's_order": {"agree": 9, "disagree": 8, "too_close_to_tell": 4}}, "r²SCAN+rVV10 against rev-vdW-DF2": {"on_each_member's_sign": {"agree": 7, "disagree": 0}, "on_each_pair's_order": {"agree": 15, "disagree": 2, "too_close_to_tell": 4}, "mean_difference": 0.09, "mean_absolute_difference_as_percent_of_the_mean_size": 19.2, "mean_absolute_difference_in_changes_between_members_as_percent_of_their_mean_size": 46.7}, "optB88-vdW against rev-vdW-DF2": {"on_each_member's_sign": {"agree": 7, "disagree": 0}, "on_each_pair's_order": {"agree": 19, "disagree": 0, "too_close_to_tell": 2}, "mean_difference": -0.0314, "mean_absolute_difference_as_percent_of_the_mean_size": 11.6, "mean_absolute_difference_in_changes_between_members_as_percent_of_their_mean_size": 36.3}, "RPBE against rev-vdW-DF2": {"on_each_member's_sign": {"agree": 5, "disagree": 0, "too_close_to_tell": 2}, "on_each_pair's_order": {"agree": 13, "disagree": 4, "too_close_to_tell": 4}, "mean_difference": -0.193, "mean_absolute_difference_as_percent_of_the_mean_size": 43.0, "mean_absolute_difference_in_changes_between_members_as_percent_of_their_mean_size": 123.6}}}]}